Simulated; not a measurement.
{"formula": "NbP2O7", "space_group": "Pca2_1", "property": "effective masses", "method": {"name": "r²SCAN without spin–orbit coupling or phonons, as the bare bands' conductivity masses, averaged over each edge's carriers at 300 K", "program": "The DFT code and BoltzTraP2 26.3.1", "known_error": "We have no test on magnets or on bands as narrow as its holes', whose masses depend strongly on the functional, and whose real carriers often hop as small polarons."}, "notes": ["A carrier's mass is the harmonic mean over directions.", "The distance to the next band is the least at one k-point, among the states within 0.1 eV of the edge.", "A density-of-states mass is that of one band with both spins which would hold as many carriers.", "The moments are held in their order, which a real crystal may have lost at 300 K. Another order, even of nearly the same energy, can halve or double a heavy mass.", "Coordinates of k are in the reciprocal axes of the conventional cell.", "The remaining notes are on the crystal's structure and ground state.", "r²SCAN can choose the wrong magnetic order, or give one to a crystal that really has none."], "caution": "Some of these results are doubtful; see the notes after them.", "values": {"electron_mass_mₑ": 2.8, "electron_masses_by_direction_mₑ": {"along b": 2.0, "along c": 2.4, "along a": 6.6}, "electron_density_of_states_mass_mₑ": 2.1, "effective_density_of_conduction_states_at_300_K_per_cm3": 7.8e+19, "conduction_bottom_at": "Γ", "distance_to_the_next_conduction_band_of_its_spin_eV": 0.0, "distance_to_the_conduction_bottom_of_the_other_spin_eV": 0.48, "hole_mass_mₑ": 7.3, "hole_masses_by_direction_mₑ": {"along a": 5.6, "along c": 6.4, "along b": 14}, "hole_density_of_states_mass_mₑ": 3.8, "effective_density_of_valence_states_at_300_K_per_cm3": 1.9e+20, "valence_top_at": "zone-boundary point k = (0, 0.5, 0)", "distance_to_the_next_valence_band_of_its_spin_eV": 0.0, "distance_to_the_valence_top_of_the_other_spin_eV": "over 3"}, "structure": {"cell": {"a": 8.377, "b": 8.246, "c": 8.412}, "sites": [["Nb", "4a", 0.0078, 0.2471, 0], ["P", "4a", 0.0993, 0.3609, 0.3898], ["P", "4a", 0.1147, 0.8531, 0.1071], ["O", "4a", 0.0344, 0.7386, 0.9792], ["O", "4a", 0.0419, 0.8242, 0.2675], ["O", "4a", 0.0656, 0.3428, 0.2155], ["O", "4a", 0.0753, 0.5368, 0.4411], ["O", "4a", 0.0801, 0.0265, 0.0518], ["O", "4a", 0.2102, 0.815, 0.5976], ["O", "4a", 0.2392, 0.2988, 0.9359]], "relaxed_in": "r²SCAN", "starting_structure": "a calculated one from the Materials Project"}, "ground_state": {"method": "r²SCAN", "program": "dft", "energy_above_hull_meV_per_atom": 31, "magnetic_order": "ferromagnetic", "kind_of_order_is_decided_in_this_method": false}, "notes_on_the_results": {"notes": ["Holes, whose edge lies at the zone-boundary point k = (0, 0.5, 0): 5.56 mₑ along a, 6.39 along c and 13.5 along b, with a harmonic mean of 7.30. Their density-of-states mass, that of one band with both spins which would hold as many carriers as all their valleys do, is 3.84 mₑ. At the edge's own wavevector, the next band of its spin lies 0.09 eV lower. Among the states within 0.1 eV of the edge, that vertical distance falls to zero. The other spin's edge lies about 3.63 eV lower.", "The gap of these bands, 0.41 eV, is well under HSE06's, 1.77, but HSE06 can overstate the gaps of such compounds, so either may be the nearer.", "The real crystal may be a metal, without these band edges.", "The remaining notes are on the crystal's structure and ground state.", "The crystal's relaxation began in space group Pa-3 with 40 atoms in the primitive cell, and didn't keep that symmetry.", "Another structure of this formula, one built by analogy with a form of VP₂O₇, in space group P2_1, lies 15 meV per atom below the crystal.", "The magnetic order is undecided, since an order that lay near or below parallel spins in rougher runs has no final run on this structure.", "Without a U, the gap in r²SCAN of a compound with moments on an open d shell can be several times too narrow."]}, "run_times": {"this_property": ["r²SCAN single point with band energies, 5 runs (40 atoms, 96 k-points, spin-polarised): from 61 s (bands at 26 k-points) to 11 min (bands at 320 k-points) on 16 vCPUs, summing to 27 min.", "BoltzTraP2, band interpolation and Boltzmann transport (40 atoms, 14 bands, 393 irreducible k-points): 5 s on 4 vCPUs (AMD EPYC).", "Together these used 7.2 vCPU-hours."]}}